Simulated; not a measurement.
{"formula": "Zn2TiO4", "space_group": "P4_322", "property": "large polarons", "method": {"name": "r²SCAN, by Fröhlich's model and Feynman's solution of it, from the band masses, the Born charges and the vibrations at Γ", "program": "dft", "known_error": "In our tests on six simple semiconductors and halides, the electrons' coupling lay within 20% of the value that follows from measurements in five (listed by Devreese, arXiv:cond-mat/0004497) and was half of it in CuCl (whose measured phonon we took from memory), and holes, edges of d or f bands and compounds of Pb, Bi or Po weren't tested."}, "notes": ["Masses are in electron masses, at the polar phonons' energy from each band edge, and α is the Fröhlich coupling. The model leaves out short-range forces, which can trap a carrier whatever its α.", "Here k is in the reciprocal vectors of the cell that is given.", "The remaining notes are on the crystal's structure and ground state.", "The gap in r²SCAN is typically 20 to 30% too narrow, by our tests."], "caution": "Some of these results are doubtful; see the notes after them.", "structure": {"cell": {"a": 6, "c": 8.38}, "sites": [["Zn", "4a", 0, 0.2432, 0], ["Zn", "4c", 0.2533, 0.2533, 0.625], ["Ti", "4b", 0.5, 0.2377, 0], ["O", "8d", 0.0244, 0.2647, 0.2502], ["O", "8d", 0.2651, 0.4845, 0.0168]], "relaxed_in": "r²SCAN", "starting_structure": "a measured one from the Crystallography Open Database"}, "values": {"electron_frohlich_coupling": 3.07, "electron_polaron_binding_meV": 237, "electron_polaron_mass_m_e": 4.1, "hole_frohlich_coupling": null, "hole_polaron_binding_meV": null, "hole_polaron_mass_m_e": null, "mean_longitudinal_polar_phonon_meV": 74}, "ground_state": {"method": "r²SCAN", "program": "dft", "energy_above_hull_meV_per_atom": 12, "magnetic_order": "none"}, "notes_on_the_results": {"notes": ["ε∞ is 4.86 and ε₀ is 22.5, and 1/ε∞ − 1/ε₀, as a mean over directions, is 0.161. The longitudinal polar modes that screen most lie between 51 and 89 meV.", "Electrons, at Γ: the conductivity mass is 2.1, and α uses ⟨√m⟩² = 1.9. Summed over the polar modes, α is 3.07, and with a mean phonon of 74 meV the length √(ħ/2mω) is 5.2 Å. The polaron is bound by 237 meV, and its mass is 4.1. So heavy a carrier, with so short a length, may really be a small polaron, which this model doesn't describe.", "Holes, at a point near k = (0, 0, 0.09): the conductivity mass is 2.2, and α uses ⟨√m⟩² = 2.8, over 4 bands. Summed over the polar modes, α is 3.72, and with a mean phonon of 74 meV the length √(ħ/2mω) is 4.3 Å. The polaron is bound by 288 meV, and its mass is 7.4. With the band's anisotropy, the coupling adds to the polaron's mass, to first order, as α = 4.96 would in a round band. The bands' mixing, which is left out, would make the polaron heavier. By direction and band, the masses run from about 0.72 to 65 or more, so one mass stands for them only roughly. So heavy a carrier, with so short a length, may really be a small polaron, which this model doesn't describe. Another valley at M, 0.13 eV further from the gap, is left out. None of these numbers for the holes counts as a value, since in some directions their band turns back short of the energy at which its mass is fitted, so that the fitted masses jump from one direction to the next.", "Each band within 0.12 eV of an edge is calculated out to 0.4 Å⁻¹ from it, and interpolated smoothly between the calculated directions. The conductivity mass is from the carriers' mean squared speed in those bands, by Boltzmann's weights. Their kT is set to two fifths of the phonons' energy, so that a parabolic band's current would be carried at that energy.", "For the coupling and the range of masses, a band is taken as a parabola in each direction, which understates α and the polaron's mass where it flattens further out. Where it doesn't reach the phonons' energy, the parabola is fitted where it comes nearest to that, and is rough. In the coupling, a split-off band counts by its Boltzmann factor at 300 K, or is left out if it's over 0.04 eV away and flat in some direction. A polaron's mass is the conductivity mass times the factor that Feynman's whole solution gives for the ellipsoid that best fits its band."]}, "run_times": {"this_property": ["r²SCAN DFPT Γ-point phonons, permittivity and Born charges with their ground state (28 atoms, 64 k-points, 64-point k-mesh for the field's response in a reduced basis): 9.4 min on 16 vCPUs (AMD EPYC).", "r²SCAN single point with band energies, 5 runs (28 atoms, 36 k-points): from 13 s (bands at 49 k-points) to 36 s (bands at 44 k-points) on 16 vCPUs (AMD EPYC), summing to 89 s.", "r²SCAN single point with band energies, 2 runs (28 atoms, 36 k-points): 17 s (bands at 1 k-point) and 10 min (bands at 169 k-points) on 4 vCPUs.", "Together these used 3.6 vCPU-hours."]}}